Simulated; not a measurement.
{"formula": "NdMnGe", "space_group": "P4/nmm", "property": "magnetic moments under pressure", "method": {"name": "r²SCAN, from cells of slightly less and more volume with the shape and atoms relaxed, at 0 K", "program": "our DFT code", "known_error": "In our tests of r²SCAN on three strongly magnetic metals, the net moment's fall with pressure was within 12% of the measured one in two of them, but three times too small in YFe₂, and in 29 crystals whose d ln m/d ln V was 1 or more, another meta-GGA found no magnetic order in half, and typically differed by a factor of two in the rest; none of those tests used our PAW files with 4f in the core."}, "notes": ["r²SCAN can give V, Cr or Mn moments that are too large, or that the real metal lacks, and may then make it far too soft. In one test, on ten metals in which a third or more of the atoms were of those elements and had at least 1 μB, three bulk moduli were 24 to 43% below the measured ones, and the rest within 18%.", "The remaining notes are on the crystal's structure and ground state.", "Nd is calculated as trivalent, with its 4f electrons held in the core, so their moment and levels are left out. Its PAW file is pslibrary's, regenerated with an added f projector that was set by agreement with VASP.", "r²SCAN can give a metal moments that are too large, or that the real one lacks, and can choose the wrong order.", "r²SCAN's large moments on Mn made several metals' volumes over 5% too large in our tests."], "values": {"log_moment_slope_with_log_volume": 0.43, "hydrostatic_bulk_modulus_GPa": 75.9}, "structure": {"origin_choice": 2, "cell": {"a": 4.176, "c": 7.454}, "sites": [["Nd", "2c", 0.25, 0.25, 0.3492], ["Mn", "2a", 0.75, 0.25, 0], ["Ge", "2c", 0.25, 0.25, 0.784]], "relaxed_in": "r²SCAN", "starting_structure": "a calculated one from the Materials Project"}, "ground_state": {"method": "r²SCAN", "program": "our DFT code", "energy_above_hull_meV_per_atom": 0, "magnetic_order_without_4f_moments": "antiferromagnetic"}, "notes_on_the_results": {"notes": ["With 2% less and more volume (steps of 0.02 in ln V), and the shape and atoms relaxed, in the same magnetic order, the pressure changes by +1.58 and −1.46 GPa, which is a bulk modulus of 75.9 GPa. Each 1% of volume changes a by 0.33% and c by 0.33%.", "The integral of the spin density's size, which is 1.60 μB per atom, changes by −0.88% when squeezed and by +0.84% when stretched, so d ln m/d ln V is 0.43."]}, "run_times": {"this_property": ["Our DFT code, r²SCAN relaxation in a fixed cell, 5 runs (6 atoms, 720 k-points, spin-polarised): from 18 s (1 step) to 34 s (4 steps) on 16 vCPUs (AMD EPYC), summing to 2.0 min."]}}